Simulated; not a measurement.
{"formula": "FeS6F2", "space_group": "P-1", "property": "band gap and magnetic moments under pressure", "method": {"name": "r²SCAN+rVV10, from cells of slightly less and more volume with the shape and atoms relaxed, at 0 K", "program": "dft", "known_error": "In our tests of r²SCAN on nine mostly stiff crystals without moments, the gap's dE/d ln V was on average 1.0 eV from the measured one and its dE/dP 7 meV per GPa, though a soft crystal's error per GPa can be many times that, and those tests say nothing of a magnet's slopes."}, "notes": ["Its molecules, chains or layers are only weakly bound to one another, so the modulus, and any slope per GPa, is rough.", "The remaining notes are on the crystal's structure and ground state.", "Without a U, the gap in r²SCAN+rVV10 of a compound with moments on an open d shell can be several times too narrow.", "r²SCAN+rVV10 can choose the wrong magnetic order, or give one to a crystal that really has none."], "caution": "Some of these results are doubtful; see the notes after them.", "values": {"gap_slope_with_pressure_meV_per_GPa": 5.7, "gap_slope_with_log_volume_eV": -0.12, "least_direct_gap_slope_with_log_volume_eV": -0.37, "log_moment_slope_with_log_volume": 0.08, "hydrostatic_bulk_modulus_GPa": 21.1}, "structure": {"cell": {"a": 3.668, "b": 6.701, "c": 6.993, "alpha": 77.53, "beta": 84.22, "gamma": 84.1}, "sites": [["Fe", "1a", 0, 0, 0], ["S", "2i", 0.0547, 0.757, 0.5738], ["S", "2i", 0.1414, 0.2638, 0.693], ["S", "2i", 0.1706, 0.4828, 0.2332], ["F", "2i", 0.4309, 0.8471, 0.9284]], "relaxed_in": "r²SCAN+rVV10", "starting_structure": "a calculated one from the Alexandria database"}, "ground_state": {"method": "r²SCAN+rVV10", "program": "dft", "energy_above_hull_meV_per_atom": 212, "band_gap_eV": 1.23, "magnetic_order": "antiferromagnetic"}, "notes_on_the_results": {"notes": ["With 2% less and more volume (steps of 0.02 in ln V), and the shape and atoms relaxed, in the same magnetic order, the pressure changes by +0.46 and −0.39 GPa, which is a bulk modulus of 21.1 GPa. Each 1% of volume changes a by 0.49%, b by 0.39% and c by 0.24%, and the angles too.", "The r²SCAN+rVV10 gap changes by +2 meV when squeezed and by −3 meV when stretched, so dE/d ln V is −0.12 eV and dE/dP is 5.7 meV per GPa.", "The least direct gap changes by +8 meV when squeezed and by −7 meV when stretched, so its dE/d ln V is −0.37 eV and its dE/dP is 17.7 meV per GPa.", "The integral of the spin density's size, which is 0.45 μB per atom, changes by −0.16% when squeezed and by +0.14% when stretched, so d ln m/d ln V is 0.08.", "A slope of under 1 eV in the volume is within the method's error, so even its sign is unsure."]}, "run_times": {"this_property": ["r²SCAN+rVV10 relaxation in a fixed cell, 11 runs (18 atoms, 5×5×5 k-mesh, spin-polarised): from 35 s (3 steps) to 86 s (6 steps) on 16 vCPUs, summing to 9.3 min.", "r²SCAN+rVV10 single point with band energies, 3 runs (18 atoms, 5×5×5 k-mesh, spin-polarised): from 22 s (bands at 38 k-points) to 33 s (bands at 75 k-points) on 16 vCPUs (AMD EPYC), summing to 80 s.", "Together these used 2.8 vCPU-hours."]}}